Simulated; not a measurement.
{"formula": "SrCu2AlSi", "space_group": "Imm2", "property": "orbital make-up of the electronic states", "method": {"name": "r²SCAN, with Löwdin's projections of the states", "program": "our DFT code", "known_error": "In our tests on 61 crystals, our DFT code and VASP agreed within 0.05 eV on a centre and 1 point on a share nine times in ten, but another choice of orbitals often changes a share by 10 to 60% of itself, and typically moves a centre by 0.1 eV, or by 0.3 for an early metal's d and 0.7 for a metal's p."}, "notes": ["Our DFT code projects the states on free atoms' orbitals, made orthogonal by Löwdin's method, and our own script averages over energy, so counts and shares are approximate.", "A shell's centre is the mean energy of the middle 80% of its filled states, over all its element's atoms, and its marks are the means around their 10% and 90% points. Its count includes its share of the bonds, so a formally empty shell has one too.", "Energies are from the Fermi level, and states are counted down to −12 eV, or −17 for Al 3p and Si 3p. A shell may have gaps between its marks, so its centre is a mean and needn't be a level. Weight in a distant band can pull a mark far out, and the centre too.", "Densities of states are of both spins, and are converged to about 5%, except beside narrow peaks and in dips. Those at the Fermi level are averaged over about 0.1 eV, so beside a steep edge they take in its tail.", "The rest of the states lies in shells that aren't named, such as most elements' outer s, or in no orbital, as between the atoms. Most metals' empty p shells aren't projected on, so their neighbours' counts and shares take in part of that weight.", "The empty d shell of Sr is projected on for the shares, and not for the counts.", "The d shell of Sr is wide enough to take in part of the neighbours' states, so its weight at the Fermi level can be too high."], "structure": {"cell": {"a": 4.137, "b": 4.159, "c": 10.589}, "sites": [["Sr", "2a", 0, 0, 0], ["Cu", "2a", 0, 0, 0.3871], ["Cu", "2b", 0, 0.5, 0.7388], ["Al", "2b", 0, 0.5, 0.255], ["Si", "2a", 0, 0, 0.6178]], "relaxed_in": "r²SCAN", "starting_structure": "a calculated one from the Alexandria database"}, "values": {"filled_shells": {"Cu 3d": {"electrons_per_atom": 9.8, "centre_eV": -3.12, "lower_mark_eV": -3.8, "upper_mark_eV": -2.2}, "Al 3p": {"electrons_per_atom": 2.5, "centre_eV": -3.09, "lower_mark_eV": -7.5, "upper_mark_eV": -0.7}, "Si 3p": {"electrons_per_atom": 3.5, "centre_eV": -2.83, "lower_mark_eV": -5.5, "upper_mark_eV": -0.6}}, "states_at_the_fermi_level_per_eV_per_atom": 0.37, "mean_states_per_eV_per_atom_in_ranges_from_the_fermi_level": {"−1.5 to 0 eV": 0.45, "−0.3 to 0 eV": 0.44, "0 to 0.3 eV": 0.34, "0 to 1.5 eV": 0.3}, "shares_at_the_fermi_level_percent": {"Sr 4d": 27, "Si 3p": 20, "Al 3p": 17, "Cu 3d": 10, "the rest": 27}, "states_at_the_fermi_level_per_eV_per_atom_of_its_element": {"Sr 4d": 0.5, "Cu 3d": 0.088, "Al 3p": 0.31, "Si 3p": 0.36}}, "ground_state": {"method": "r²SCAN", "program": "our DFT code", "energy_above_hull_meV_per_atom": 112, "magnetic_order": "none"}, "notes_on_the_results": {"notes": ["Within 1.5 eV of the Fermi level the density of states, per eV and atom and averaged over about 0.1 eV, is highest (0.63) at the lower end of that range. Within 1.5 eV of the Fermi level it is lowest (0.22) at +1.40 eV."]}, "run_times": {"this_property": ["Our DFT code, r²SCAN single point with density of states, 2 runs (5 atoms, 9×9×9 k-mesh, 17×17×17 k-mesh for the density of states): 38 to 40 s each on 16 vCPUs (Intel Xeon).", "Of these, the runs added for the analysis of the shells (methods run: r²SCAN) used 10 vCPU-minutes.", "Of these, the runs added for the analysis of the Fermi level (methods run: r²SCAN) used 11 vCPU-minutes.", "A calculation may also rest on runs that weren't added for it."]}}